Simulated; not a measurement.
{"formula": "Hf2ZrNi4P4", "space_group": "Pm", "property": "orbital make-up of the electronic states", "method": {"name": "r²SCAN, with Löwdin's projections of the states", "program": "our DFT code", "known_error": "In our tests on 61 crystals, our DFT code and VASP agreed within 0.05 eV on a centre and 1 point on a share nine times in ten, but another choice of orbitals often changes a share by 10 to 60% of itself, and typically moves a centre by 0.1 eV, or by 0.3 for an early metal's d and 0.7 for a metal's p."}, "notes": ["Our DFT code projects the states on free atoms' orbitals, made orthogonal by Löwdin's method, and our own script averages over energy, so counts and shares are approximate.", "A shell's centre is the mean energy of the middle 80% of its filled states, over all its element's atoms, and its marks are the means around their 10% and 90% points. Its count includes its share of the bonds, so a formally empty shell has one too.", "Energies are from the Fermi level, and states are counted down to −12 eV, or −17 for Hf 5d, Zr 4d and P 3p. A shell may have gaps between its marks, so its centre is a mean and needn't be a level. Weight in a distant band can pull a mark far out, and the centre too.", "Densities of states are of both spins, and are converged to about 5%, except beside narrow peaks and in dips. Those at the Fermi level are averaged over about 0.1 eV, so beside a steep edge they take in its tail.", "The rest of the states lies in shells that aren't named, such as most elements' outer s, or in no orbital, as between the atoms. Most metals' empty p shells aren't projected on, so their neighbours' counts and shares take in part of that weight.", "These states are calculated without spin–orbit coupling, which would split Hf 5d."], "structure": {"cell": {"a": 6.226, "b": 3.678, "c": 6.974, "beta": 91.1}, "sites": [["Hf", "1a", 0, 0, 0], ["Hf", "1a", 0.4933, 0, 0.8474], ["Zr", "1b", 0.537, 0.5, 0.4762], ["Ni", "1a", 0.3847, 0, 0.2236], ["Ni", "1a", 0.8796, 0, 0.6065], ["Ni", "1b", 0.1599, 0.5, 0.7194], ["Ni", "1b", 0.6641, 0.5, 0.1042], ["P", "1a", 0.2393, 0, 0.5355], ["P", "1a", 0.7675, 0, 0.2903], ["P", "1b", 0.2881, 0.5, 0.053], ["P", "1b", 0.7927, 0.5, 0.7884]], "relaxed_in": "r²SCAN", "starting_structure": "a calculated one from the Open Quantum Materials Database"}, "values": {"filled_shells": {"Hf 5d": {"electrons_per_atom": 3.2, "centre_eV": -3.59, "lower_mark_eV": null, "upper_mark_eV": -0.8}, "Zr 4d": {"electrons_per_atom": 3.2, "centre_eV": -3.41, "lower_mark_eV": null, "upper_mark_eV": -0.9}, "Ni 3d": {"electrons_per_atom": 8.9, "centre_eV": -2.56, "lower_mark_eV": -4.6, "upper_mark_eV": -1.1}, "P 3p": {"electrons_per_atom": 3.8, "centre_eV": -4.77, "lower_mark_eV": -6.9, "upper_mark_eV": -1.6}}, "states_at_the_fermi_level_per_eV_per_atom": 0.18, "mean_states_per_eV_per_atom_in_ranges_from_the_fermi_level": {"−1.5 to 0 eV": 0.57, "−0.3 to 0 eV": 0.15, "0 to 0.3 eV": 0.45, "0 to 1.5 eV": 0.45}, "shares_at_the_fermi_level_percent": {"Ni 3d": 38, "Hf 5d": 27, "Zr 4d": 14, "P 3p": 14, "the rest": 7}, "states_at_the_fermi_level_per_eV_per_atom_of_its_element": {"Hf 5d": 0.27, "Zr 4d": 0.29, "Ni 3d": 0.19, "P 3p": 0.068}}, "ground_state": {"method": "r²SCAN", "program": "our DFT code", "energy_above_hull_meV_per_atom": 82, "magnetic_order": "none"}, "notes_on_the_results": {"notes": ["Part of Hf 5d lies far down, among the s bands, which pull its lower mark down to −9.2 eV, so that isn't given as a value.", "Part of Zr 4d lies far down, among the s bands, which pull its lower mark down to −8.4 eV, so that isn't given as a value.", "Within 1.5 eV of the Fermi level the density of states, per eV and atom and averaged over about 0.1 eV, is highest (0.95) at −0.70 eV. Within 1.5 eV of the Fermi level it is lowest (0.13) at −0.10 eV."]}, "run_times": {"this_property": ["Our DFT code, r²SCAN single point with density of states (11 atoms, 300 k-points, 1,980-point k-mesh for the density of states): 3.2 min on 16 vCPUs (Intel Xeon)."]}}